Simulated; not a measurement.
{"formula": "CsTmZnTe3", "space_group": "Cmcm", "property": "point defect", "of": {"defect": "Mg on Tm's site"}, "method": {"name": "HSE06 supercell at one k-point, with the atoms held where r²SCAN+rVV10 left them after a search in PBEsol, and corrected for its size", "program": "VASP 6.6.1, with our DFT code for the band gap and the permittivities, and pydefect 0.10.1 for the correction", "known_error": "Only two deep acceptors' levels were checked, which were 0.06 and 0.13 eV deeper than measured; it binds localised holes less deeply than our study in r²SCAN, by up to 2 eV in the widest gaps."}, "notes": ["Charges from +1 to −1 were calculated, in a supercell of 48 atoms whose images lie 10.6 Å apart. There, at one mean-value k-point, away from Γ, VASP relaxed nine defect structures with PBEsol, and then, with r²SCAN+rVV10, the best at each charge that the defect held. A relaxation stops, often at its first step in the second functional, once it is predicted to gain under 4 meV more in the first or 8 meV in the second, and that gain is counted. One that runs out of steps may have up to 50 meV left. The size correction (after Kumagai and Oba) uses a static permittivity of 7.1 to 13.5 by axis.", "This Mg has no valence electron left to give once the defect's charge is −1, so at +1 the further holes are on the host's atoms. Only the nearest neighbours are listed, so longer bonds may be left out.", "The remaining notes are on the crystal's structure and ground state.", "Tm is calculated as trivalent, with its 4f electrons held in the core, so their moment and levels are left out. Its PAW file is pslibrary's, regenerated with an added f projector that was set by agreement with VASP.", "Tm's empty 4f level may really lie below the conduction band, and narrow the gap.", "The gap in r²SCAN+rVV10 is typically 20 to 30% too narrow, by our tests.", "With spin–orbit coupling a gap in r²SCAN+rVV10 is usually too narrow, so it needn't be nearer the real one than the gap without.", "The ground state's values with spin–orbit coupling are our DFT code's without it, plus the changes that VASP finds in r²SCAN, since our DFT code can't add it with our PAW files that hold 4f electrons in the core."], "caution": "Some of these results are doubtful; see the notes after them.", "structure": {"cell": {"a": 4.346, "b": 16.742, "c": 11.509}, "sites": [["Cs", "4c", 0, 0.2549, 0.25], ["Tm", "4a", 0, 0, 0], ["Zn", "4c", 0, 0.5401, 0.25], ["Te", "4c", 0, 0.9419, 0.25], ["Te", "8f", 0, 0.3784, 0.5547]], "relaxed_in": "r²SCAN+rVV10", "starting_structure": "a measured one from the Crystallography Open Database"}, "values": {"host_band_gap_eV": 2.09, "stable_charges": [1, -1], "further_charges_may_be_stable": true, "transition_levels": [{"charges": "+1/-1", "above_valence_band_eV": 0.11, "below_conduction_band_eV": 1.98}]}, "ground_state": {"method": "r²SCAN+rVV10", "program": "our DFT code", "energy_above_hull_meV_per_atom": 0, "magnetic_order_without_4f_moments": "none"}, "notes_on_the_results": {"notes": ["VASP then ran HSE06 on four of the defect's structures and on the perfect cell, with the atoms held. Those are the states that were stable in r²SCAN or might become so, and the hybrid hasn't tested any other charge. The valence-band top is the perfect cell's highest level, moved by r²SCAN's step from its k-point to the true top, and the gap of 2.1 eV is HSE06's by our DFT code. These values leave out spin–orbit coupling, which narrows the ground state's gap by 0.24 eV. The 4f electrons of Tm are held in the core, so any band edge, level or trapping that they would bring is left out.", "As the Fermi level rises through the gap, the defect's charge goes from +1 to −1. (+1/−1) lies 0.11 eV above the valence-band top and 1.98 eV below the conduction-band bottom. It takes more than one electron at once, but there the charge 0 lies 0.06 eV higher by a hydrogen-like estimate, so near that a negative U isn't shown.", "Counting from the valence-band top, the study from r²SCAN+rVV10's energies, in the same gap, has (0/−1) at 0.26 eV. That study's energy at a charge of 0 isn't plain r²SCAN's, whose self-interaction tends to spread a carrier. The trapped hole's energy is taken from its orbital, as calculated in the same structure without that carrier.", "At a charge of −1, it has 6 Te at 2.99 to 3.03 Å and 4 Zn at 3.66 Å, where Tm had 6 Te at 3.04 Å and 4 Zn at 3.67 Å. At a charge of +1, it has 6 Te at 2.77 to 3.07 Å and 2 Zn at 3.39 to 3.42 Å, where Tm had 6 Te at 3.04 Å and 4 Zn at 3.67 Å (of which 2 Zn are now 4.08 Å away), and lies 0.6 Å off the site, and 2 Te atoms have moved 0.7 Å towards the defect's site, and two Te have formed a bond of 2.82 Å.", "No starting structure put a second hole into the first one's distortion, so a state with two may lie lower than any here, which would deepen its level or add one.", "A charge of 0 came out stable in r²SCAN, and here its energy is only an estimate, so the level that skips it may be false.", "The level (+1/−1) lies so near the valence-band top that the charge +1 may not be stable.", "The remaining notes are on the crystal's structure and ground state.", "The ground state's band edges weren't searched for again with spin–orbit coupling, so its gap with that may be too wide."]}, "run_times": {"this_property": ["Our DFT code, r²SCAN single point, 2 runs (12 atoms): 7 s (24 k-points) and 13 s (120 k-points) on 4 vCPUs (AMD EPYC).", "Our DFT code, r²SCAN single point with band energies (12 atoms, 24 k-points, bands at 49 k-points): 9 s on 16 vCPUs (Intel Xeon).", "Our DFT code, r²SCAN single point with band energies, 2 runs (12 atoms): 7 s (24 k-points, bands at 8 k-points) and 18 s (81 k-points, bands at 4 k-points) on 4 vCPUs.", "Our DFT code, HSE06 single point with band energies (12 atoms, 24 k-points, bands at 1 k-point): 2.1 min on 16 vCPUs (Intel Xeon).", "Our DFT code, r²SCAN DFPT Γ-point phonons, permittivity and Born charges with their ground state (12 atoms, 48 k-points, 768-point k-mesh for the field's response in a reduced basis): 4.2 min on one H100 GPU.", "pydefect, finite-size charge corrections, 14 runs: 2 to 4 s each on 4 vCPUs, summing to 37 s.", "Its runs, timed or not, include those on the perfect crystal, and the semilocal search for the defect's structures."]}}